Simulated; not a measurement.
{"formula": "NaCaMnCl5", "space_group": "C2/c", "property": "band gap", "method": {"name": "HSE06, without phonons or spin–orbit coupling", "program": "dft"}, "notes": ["Whether the gap is direct is judged in the zone of the magnetic cell, which is twice as large as the crystal's primitive cell and folds its bands.", "Excitations within a partly filled d shell can absorb light far below this gap.", "The remaining notes are on the crystal's structure and ground state.", "r²SCAN+U+rVV10 can choose the wrong magnetic order, or give one to a crystal that really has none."], "caution": "The crystal's structure or ground state is in some doubt; see the notes after the results.", "values": {"band_gap_eV": 5.77, "gap_type": "direct", "least_direct_gap_eV": 5.77, "sizes_of_the_largest_moments_within_atomic_spheres_μB": {"Mn": 4.34}}, "structure": {"cell": {"a": 8.533, "b": 11.556, "c": 9.504, "beta": 112.45}, "sites": [["Na", "4e", 0, 0.3486, 0.25], ["Ca", "4a", 0, 0, 0], ["Mn", "4e", 0, 0.6812, 0.25], ["Cl", "4e", 0, 0.1063, 0.25], ["Cl", "8f", 0.1508, 0.1981, 0.6453], ["Cl", "8f", 0.1682, 0.4441, 0.947]], "relaxed_in": "r²SCAN+U+rVV10 (U = 1.7 eV on Mn)", "starting_structure": "a calculated one from the Alexandria database"}, "ground_state": {"method": "r²SCAN+U+rVV10", "program": "dft", "energy_above_hull_meV_per_atom": 73, "band_gap_eV": 4.98, "magnetic_order": "antiferromagnetic", "kind_of_order_is_decided_in_this_method": false}, "notes_on_the_results": {"notes": ["The remaining notes are on the crystal's structure and ground state.", "The magnetic order is undecided, since the lowest states are too close to rank with confidence.", "The gap depends on the order: in r²SCAN+U+rVV10 and on the same k-points, another state, with a net moment of 5.0 μB per formula unit, has a gap that is 0.22 eV narrower."], "on_the_method": {"known_error": "We have no test on such salts of divalent manganese, and in our tests on ten ionic halides without moments, to which it gave 4 to 6 eV, HSE06 was 1.1 to 2.6 eV narrower than the measured band gap."}}, "run_times": {"this_property": ["HSE06 single point with band energies (32 atoms, 8 k-points, bands at 4 k-points, spin-polarised): 73 s on 32 vCPUs (Intel Xeon)."]}}